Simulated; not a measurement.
{"formula": "Al4SnO7", "space_group": "Pmn2_1", "property": "point defect", "of": {"defect": "Mg on Al's site", "site": ["Al", "4b", 0.2443, 0.6732, 0.0139]}, "method": {"name": "r²SCAN supercell at one k-point, searched from several starting structures in PBEsol, corrected for its size, and set against HSE06's band edges", "program": "VASP 6.6.1, with our DFT code for the band edges and the permittivity, and pydefect 0.10.1 for the correction", "known_error": "Twenty-four acceptors' levels were 0.26 eV from measured ones on average, and mostly too deep; formation energies were 0.5 eV off for Schottky and Frenkel pairs, nearly all in halides, and a like calculation of neutral oxygen vacancies was 0.8 eV off."}, "notes": ["The band edges are HSE06's, by our DFT code, 4.7 eV apart. Aligned by the mean electrostatic potential, HSE06's valence-band top lies 0.50 eV below r²SCAN's, and its conduction-band bottom 0.22 eV above r²SCAN's, whose gap is 3.95 eV with the supercell's settings. These values leave out spin–orbit coupling, which narrows the ground state's gap by 0.02 eV. Unless it is said below, a deep level stays put while those edges move, so its depth changes by that edge's shift.", "Only the nearest neighbours are listed, so longer bonds may be left out.", "The remaining notes are on the crystal's structure and ground state.", "The gap in r²SCAN is typically 20 to 30% too narrow, by our tests."], "caution": "Some of these results are doubtful; see the notes after them.", "structure": {"cell": {"a": 12.64, "b": 5.177, "c": 4.966}, "sites": [["Al", "4b", 0.1207, 0.1699, 0], ["Al", "4b", 0.2443, 0.6732, 0.0139], ["Sn", "2a", 0, 0.6663, 0.3401], ["O", "2a", 0, 0.3104, 0.1005], ["O", "4b", 0.1237, 0.8375, 0.0835], ["O", "4b", 0.1479, 0.1957, 0.6646], ["O", "4b", 0.2199, 0.3643, 0.1676]], "relaxed_in": "r²SCAN", "starting_structure": "a calculated one from the Alexandria database"}, "values": {"stable_charges": null, "transition_levels": null, "formation_energy_with_fermi_level_at_valence_band_top_eV": null, "formation_energy_with_fermi_level_in_mid_gap_eV": null}, "ground_state": {"method": "r²SCAN", "program": "our DFT code", "energy_above_hull_meV_per_atom": 110, "magnetic_order": "none"}, "notes_on_the_results": {"notes": ["Charges from +3 to −1 were calculated, in a supercell of 96 atoms whose images lie 10.4 Å apart. There, at one mean-value k-point, away from Γ, VASP relaxed 18 defect structures with PBEsol, and then, with r²SCAN, the best at each charge that the defect held. A relaxation stops, often at its first step in the second functional, once it is predicted to gain under 4 meV more in the first or 8 meV in the second, and that gain is counted. One that runs out of steps may have up to 50 meV left. The size correction (after Kumagai and Oba) uses a static permittivity of 5.7 to 8.5 by axis. Of two sites it is on the one that is lowest at a charge of −1, by 0.16 eV in PBEsol. Its other charges were started only there, and on another site its levels may differ.", "The defect's levels aren't settled, since at a charge of +3 the whole cell rearranged. Started from the same rearrangement, the perfect supercell gains nothing that matters in PBEsol, so the rearrangement is the defect's own, and reaches too far for this cell.", "The study goes on without counting those runs of the defect, so none of the numbers below is settled. As the Fermi level rises through the gap, the defect's charge goes from 0 to −1. (0/−1) lies 1.58 eV above the valence-band top and 3.09 eV below the conduction-band bottom: its hole traps itself on a single Sn (one with 3 O neighbours). That comes from the closed shell's own orbital, counted from the band edge, which avoids the self-interaction that spreads such a carrier. This level moves with that edge, so HSE06's shift is no part of its depth. A missing state could only deepen the acceptor level.", "At a charge of −1, it has 4 O at 1.89 to 1.96 Å, where Al had 4 O at 1.70 to 1.80 Å. At a charge of 0 the defect has the trapped hole. 49% of its orbital is on one Sn, with 35% in all on three O nearby. The Sn's 3 bonds to O, of 2.18 to 2.55 Å, shorten by between 0.12 and 0.27 Å. The Sn moves 0.23 Å relative to those neighbours.", "Formation energy, not settled: 1.15 eV with the Fermi level in mid-gap (1.91 eV at the valence-band top and −1.18 eV at the conduction-band bottom), under the conditions of growth that favour the defect most, with chemical potentials, counted from the elements at 0 K, of −3.44 eV for Mg and −4.07 eV for Al, in equilibrium with elemental Sn, solid Al₂O₃ from the Materials Project, solid SnO₂ from the Materials Project and solid MgAl₂O₄ from the Materials Project. Where the energy is below zero, the defect would form until it had moved the Fermi level. These energies put the crystal 110 meV per atom above its competing phases of other formulas, so it is taken as level with them, which narrows the chemical potentials' range or fixes them.", "At a charge of 0 the defect can capture an electron from the conduction-band bottom, which frees 3.09 eV. Its luminescence isn't settled, since its levels aren't, so these numbers are only for information. The atoms then move, by 3.5 amu^½ Å in mass-weighted distance, and give 1.11 eV to phonons, so the emission peaks at 1.98 eV. Of that relaxation, 0.30 eV is the correction for the cell's size, mostly for the ions' polarisation beyond it. The motion and its forces are only those within the cell. By the forces that set off that motion, the phonons' mean energy is 64 meV, and so the Huang–Rhys factor is 17. That makes the band 0.63 eV wide at half its height in the cold, and 0.68 eV at 300 K. The two states' parabolas cross 0.88 eV up, which is the classical barrier to capture without light. Any error in HSE06's gap passes into these energies.", "At a charge of +3 at least one starting structure didn't settle, or rearranged the whole cell, and is left out.", "These further numbers aren't settled. A state at a charge of +3 isn't counted, since the whole cell rearranged. A state at a charge of +1 isn't counted, since this method can't put a further, loosely held hole on the same footing as the trapped first one. If they are counted, then by r²SCAN's own states, at +3, +2, +1, 0 and −1, without the trapped one, (+3/+1) lies 0.24 eV above the valence-band top, and (+1/0) lies 0.43 eV above the valence-band top."]}, "run_times": {"this_property": ["Our DFT code, r²SCAN single point (24 atoms, 32 k-points): 14 s on 4 vCPUs (AMD EPYC).", "Our DFT code, HSE06 single point with band energies (24 atoms, 18 k-points, bands at 1 k-point): 74 s on 16 vCPUs (AMD EPYC).", "Our DFT code, r²SCAN single point with band energies (24 atoms, 64 k-points, bands at 4 k-points): 19 s on 4 vCPUs (AMD EPYC).", "Our DFT code, r²SCAN DFPT Γ-point phonons, permittivity and Born charges with their ground state (24 atoms, 32 k-points, further k-points of its own for the field's response): 62 s on 16 vCPUs (AMD EPYC).", "pydefect, finite-size charge corrections, 29 runs: 2 to 5 s each on 4 vCPUs (AMD EPYC), summing to 90 s.", "Its runs, timed or not, include those on the perfect crystal, and any on an element, but not those behind its hull of competing phases."]}}